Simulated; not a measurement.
{"formula": "PdPtAl2", "space_group": "P2_1", "property": "electric field gradients and quadrupole couplings", "method": {"name": "r²SCAN", "program": "our DFT code", "known_error": "These runs use's own PAW data, which differ from the ground state's."}, "notes": ["The gradients are for atoms at rest. Vzz is the tensor's principal value of largest size. A coupling is the size of eQVzz/h, for the isotope's tabulated quadrupole moment Q (Stone, IAEA, INDC(NDS)-0833, 2021). A site's number counts its element's sites in the structure's order.", "Spin–orbit coupling is left out, which can move the gradients at and beside Pt. In our tests it moved some heavy elements' by next to nothing, and Bi's in Bi₂Se₃ by over half.", "We haven't compared a gradient at Pt with measurement, so the known error doesn't cover it."], "caution": "Some of these results are doubtful; see the notes after them.", "values": {"sites": {"Pd": {"Vzz_1e21_V_per_m2": 1.18, "asymmetry": 0.38, "isotope": "105Pd", "quadrupole_coupling_size_MHz": 18.8, "highest_NQR_line_MHz": 5.49}, "Pt": {"Vzz_1e21_V_per_m2": 1.45, "asymmetry": 0.42, "Vzz_axis": "at 58° to its shortest bond (to Al)"}, "Al1": {"Vzz_1e21_V_per_m2": -1.98, "asymmetry": 0.37, "isotope": "27Al", "quadrupole_coupling_size_MHz": 7.01, "highest_NQR_line_MHz": 2.05}, "Al2": {"Vzz_1e21_V_per_m2": -1.41, "asymmetry": 0.51, "isotope": "27Al", "quadrupole_coupling_size_MHz": 5.0, "highest_NQR_line_MHz": 1.43}}}, "structure": {"cell": {"a": 4.871, "b": 4.868, "c": 4.87, "beta": 90.5}, "sites": [["Pd", "2a", 0.0977, 0, 0.1489], ["Pt", "2a", 0.3972, 0.1992, 0.6521], ["Al", "2a", 0.096, 0.5073, 0.3444], ["Al", "2a", 0.407, 0.6951, 0.8447]], "relaxed_in": "r²SCAN", "starting_structure": "a calculated one from the Open Quantum Materials Database"}, "ground_state": {"method": "r²SCAN", "program": "our DFT code", "energy_above_hull_meV_per_atom": 0, "magnetic_order": "none"}, "notes_on_the_results": {"notes": ["At Pt, a coarser mesh of k-points changes the gradient by 6%.", "By Löwdin's projections in our DFT code, Pt's d orbitals hold 9.05 electrons, and dxy + dx²−y² − (dxz + dyz)/2 − dz² is 0.00, with z along the axis of Vzz. These counts move charge from anions to cations, so they compare only between sites with like neighbours, and to about 0.03 electron. A positive imbalance makes Vzz more positive, but uneven p orbitals, which aren't counted, often outweigh it.", "The gradient at Pd and Pt is what is left of large parts that cancel. In our repeats of gradients over 0.3 × 10²¹ V/m² that passed our other checks, our DFT code's and VASP's sizes differed by over a quarter at 3 of 36 sites of Pd.", "At Pd, Al1 and Al2, a coarser mesh of k-points may change the gradient by up to a quarter, or by 0.04 × 10²¹ V/m² where it is small."]}, "run_times": {"this_property": ["Our DFT code, r²SCAN single point with electric field gradients (8 atoms, 3,456 k-points): 2.2 min on 4 vCPUs (Intel Xeon).", "Our DFT code, r²SCAN single point with electric field gradients on a coarser k-mesh as a check (8 atoms, 1,600 k-points): 1.8 min on 4 vCPUs (Intel Xeon).", "Our DFT code, r²SCAN single point (8 atoms, 700 k-points): 13 s on 16 vCPUs (AMD EPYC).", "Together these used 20 vCPU-minutes."]}}